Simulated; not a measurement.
{"formula": "Zr2PdPtAl2", "space_group": "P-6m2", "property": "orbital make-up of the electronic states", "method": {"name": "r²SCAN, with Löwdin's projections of the states", "program": "our DFT code", "known_error": "In our tests on 61 crystals, our DFT code and VASP agreed within 0.05 eV on a centre and 1 point on a share nine times in ten, but another choice of orbitals often changes a share by 10 to 60% of itself, and typically moves a centre by 0.1 eV, or by 0.3 for an early metal's d and 0.7 for a metal's p."}, "notes": ["Our DFT code projects the states on free atoms' orbitals, made orthogonal by Löwdin's method, and our own script averages over energy, so counts and shares are approximate.", "A shell's centre is the mean energy of the middle 80% of its filled states, over all its element's atoms, and its marks are the means around their 10% and 90% points. Its count includes its share of the bonds, so a formally empty shell has one too.", "Energies are from the Fermi level, and states are counted down to −12 eV, or −17 for Zr 4d and Al 3p. A shell may have gaps between its marks, so its centre is a mean and needn't be a level. Weight in a distant band can pull a mark far out, and the centre too.", "Densities of states are of both spins, and are converged to about 5%, except beside narrow peaks and in dips. Those at the Fermi level are averaged over about 0.1 eV, so beside a steep edge they take in its tail.", "The rest of the states lies in shells that aren't named, such as most elements' outer s, or in no orbital, as between the atoms. Most metals' empty p shells aren't projected on, so their neighbours' counts and shares take in part of that weight.", "These states are calculated without spin–orbit coupling, which would split Pt 5d."], "values": {"filled_shells": {"Zr 4d": {"electrons_per_atom": 3.1, "centre_eV": -2.39, "lower_mark_eV": -5.7, "upper_mark_eV": -0.3}, "Pd 4d": {"electrons_per_atom": 9.2, "centre_eV": -3.8, "lower_mark_eV": -5.0, "upper_mark_eV": -2.4}, "Pt 5d": {"electrons_per_atom": 8.9, "centre_eV": -4.07, "lower_mark_eV": -5.4, "upper_mark_eV": -2.3}, "Al 3p": {"electrons_per_atom": 2.3, "centre_eV": -3.07, "lower_mark_eV": -6.0, "upper_mark_eV": -0.6}}, "states_at_the_fermi_level_per_eV_per_atom": 0.57, "mean_states_per_eV_per_atom_in_ranges_from_the_fermi_level": {"−1.5 to 0 eV": 0.59, "−0.3 to 0 eV": 0.58, "0 to 0.3 eV": 0.59, "0 to 1.5 eV": 0.59}, "shares_at_the_fermi_level_percent": {"Zr 4d": 51, "Al 3p": 24, "Pt 5d": 8, "Pd 4d": 6, "the rest": 11}, "states_at_the_fermi_level_per_eV_per_atom_of_its_element": {"Zr 4d": 0.86, "Pd 4d": 0.21, "Pt 5d": 0.26, "Al 3p": 0.42}}, "structure": {"cell": {"a": 4.538, "c": 5.784}, "sites": [["Zr", "2g", 0, 0, 0.2513], ["Pd", "1c", "1/3", "2/3", 0], ["Pt", "1f", "2/3", "1/3", 0.5], ["Al", "1d", "1/3", "2/3", 0.5], ["Al", "1e", "2/3", "1/3", 0]], "relaxed_in": "r²SCAN", "starting_structure": "a calculated one from the Open Quantum Materials Database"}, "ground_state": {"method": "r²SCAN", "program": "our DFT code", "energy_above_hull_meV_per_atom": 89, "magnetic_order": "none"}, "notes_on_the_results": {"notes": ["Within 1.5 eV of the Fermi level the density of states, per eV and atom and averaged over about 0.1 eV, is highest (0.79) at the upper end of that range. Within 1.5 eV of the Fermi level it is lowest (0.39) at +1.00 eV."]}, "run_times": {"this_property": ["Our DFT code, r²SCAN single point with density of states (6 atoms, 486 k-points, 3,468-point k-mesh for the density of states): 43 s on 4 vCPUs (AMD EPYC)."]}}